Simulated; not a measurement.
{"material": "amorphous SiO₂/largely crystalline HfO₂ with an oxide layer of 50% Ca and 50% Ta", "family": "dipole layers between amorphous silica and largely crystalline hafnia", "design": {"dopant": "Ta", "codopant": "Ca", "share": 50}, "added_cations_1e14_per_cm2": {"Ca": 3.63, "Ta": 3.63}, "method": "Learned potentials made this structure. NEP89 quenched the two films, and PET-MAD relaxed them, and then, with every mass set to 25 u, melted the middle of the stack at 5000 K, held it at 3200 K for 4.5 ps, cooled it to 1400 K in 9 ps and then to 100 K, and relaxed it. r²SCAN at 500 eV (PAW, Γ point, dipole correction) then relaxed it for up to 12 steps, towards 0.12 eV/Å. Atoms tagged 0 stayed where the potentials put them, and those tagged 2 moved as one body. The undoped stacks' and crystalline oxides' values were calculated beforehand in the DFT code, with the same PAW files. A threshold shift is the vacuum step of a blank, which is the same stack with a layer of HfO₂, less this stack's.", "check_against_measurements": "This method missed its check: for six elements, differences between mean shifts were 0.32 V off, where 0.25 was allowed and predicting no change gives 0.44. That supports a large change's direction, and not its size. The other quantities are unchecked. No measured shift was compared for Ca.", "limits": "There is no silicon channel, gate metal or fixed charge, and the layer was put at the interface by hand. The potentials have no explicit long-range electrostatics. PET-MAD's energies favour large dipoles more than r²SCAN's do, so it probably exaggerates differences between layers. The slab's free faces can set its gap. The melt's height is fixed by an assumed volume for each oxide, which the added thickness mostly repeats.", "note": "This is one small glass. Its step scatters from glass to glass by 0.6 to 1.2 V, depending on the layer, so only the mean of many is a prediction. A state's shares are as the DFT code divides it among the atoms, and another division would give other shares.", "zero_of_the_shifts": "The blank only adds HfO₂ to HfO₂, which should shift nothing, yet its vacuum step lies 0.26 ± 0.05 V from that of the stack with no layer, for an unknown cause. So the zero of these shifts is unsure by about that much, and those from the blank were mostly more negative than the measured ones.", "threshold_shift_of_all_cells_V": {"mean": -0.554, "standard_error": 0.076, "cells": 128, "mean_from_the_stack_with_no_layer": -0.289}, "r2SCAN": {"vacuum_step_hafnia_less_silica_eV": -0.171, "slab_gap_eV": 3.672, "highest_filled_state_shares": {"Si": 0.0, "O": 0.95, "Hf": 0.04, "Ta": 0.0, "Ca": 0.0}, "lowest_empty_state_shares": {"Si": 0.39, "O": 0.59, "Hf": 0.0, "Ta": 0.0, "Ca": 0.02}, "threshold_shift_V": -1.762, "largest_force_left_eV_per_angstrom": 0.064, "dopants": {"Ca": {"effective_coordination_number": 4.26, "oxygen_bond_angstrom": 2.283, "share_of_its_oxygens_on_Si": 0.56, "share_of_its_oxygens_on_Hf": 0.38}, "Ta": {"effective_coordination_number": 4.93, "oxygen_bond_angstrom": 1.936, "share_of_its_oxygens_on_Si": 0.24, "share_of_its_oxygens_on_Hf": 0.53}}, "Si_O_Si_bridges": 42, "oxygens_on_one_Si": 11, "O_O_bonds": 0}, "structure_from_the_learned_potentials": {"cell_angstrom": [10.5, 10.5, 29.0], "elements": "Si O O O O Si Si O O O Si O Si O O Si Si O Si Si O O O O O O O Si O O Si O O O O O O O Si O Si Si O O Si O Si O O O O Si O O O O Si O O O Si O O Si O O Si O O Si Si Si O Hf Hf O O O O O O O O Hf O Hf O O O O O Hf O Hf O Hf O O O O O Hf Hf O O Hf Hf O O O O O Hf Hf O O O O Hf Hf O O O O Hf Hf O O O O Hf Hf O O Hf Hf O Hf Hf O O O Hf O O O O Ta Ta Ta O O O O Ca Ca Ca O Ca Ta O O O O O O", "tags": "0000010110110111001010101011001011000011011001010110110111100001101001002212221211111122212121211221211122121112221111221221121112222221122122111111111111111111111111", "positions_angstrom": [[2.89, 8.423, 5.696], [7.888, 6.806, 6.044], [8.286, 2.009, 7.023], [9.665, 8.575, 5.548], [4.387, 8.602, 5.121], [6.464, 0.808, 13.795], [6.776, 9.222, 8.578], [4.226, 3.366, 9.751], [1.706, 6.678, 11.739], [8.072, 8.752, 7.714], [2.026, 3.56, 14.118], [10.462, 5.101, 10.544], [1.938, 3.24, 6.763], [7.283, 10.43, 9.556], [8.945, 8.535, 12.733], [9.044, 5.63, 9.879], [1.843, 8.073, 8.237], [3.144, 2.26, 6.284], [8.27, 7.32, 11.96], [1.388, 6.0, 6.238], [6.052, 1.93, 10.5], [4.971, 0.527, 5.531], [2.466, 9.236, 12.292], [1.742, 9.541, 5.339], [7.881, 4.717, 10.612], [8.966, 5.626, 8.232], [8.613, 5.944, 12.766], [8.11, 4.455, 12.258], [0.643, 9.047, 7.696], [0.4, 2.81, 6.459], [0.554, 1.065, 9.923], [2.182, 4.626, 6.0], [4.124, 7.468, 11.142], [9.094, 3.281, 12.502], [7.006, 9.18, 5.286], [5.868, 2.868, 5.975], [1.496, 6.551, 7.769], [10.315, 5.756, 5.94], [2.563, 8.007, 11.334], [6.155, 8.035, 9.484], [8.16, 8.385, 6.119], [6.58, 0.427, 10.953], [7.371, 0.691, 12.336], [10.125, 0.452, 6.068], [8.85, 5.644, 6.609], [2.037, 1.678, 10.054], [0.329, 9.528, 6.158], [2.046, 8.341, 9.783], [4.987, 1.571, 8.035], [1.668, 2.062, 13.649], [2.284, 4.154, 10.999], [9.874, 1.693, 7.04], [10.336, 0.454, 11.108], [5.428, 9.809, 11.223], [2.157, 7.042, 5.261], [6.645, 7.528, 11.972], [5.546, 8.182, 10.986], [1.094, 4.603, 13.193], [8.821, 7.152, 10.423], [5.635, 9.435, 7.451], [4.702, 1.822, 6.442], [6.578, 3.609, 8.337], [3.113, 8.473, 7.313], [1.165, 5.178, 11.676], [7.132, 2.022, 14.646], [1.97, 3.516, 8.348], [2.605, 3.203, 9.766], [10.328, 1.296, 8.525], [8.047, 4.34, 6.145], [5.541, 2.625, 9.125], [7.188, 3.207, 6.867], [5.518, 9.542, 5.837], [3.467, 2.115, 22.052], [10.466, 0.644, 23.445], [0.139, 4.503, 19.783], [6.962, 2.114, 22.056], [5.211, 4.602, 23.821], [5.217, 7.043, 23.872], [9.689, 0.638, 17.835], [5.218, 9.851, 23.818], [1.944, 3.894, 15.742], [0.098, 8.931, 18.161], [6.99, 8.692, 17.954], [3.302, 9.778, 19.659], [1.554, 0.624, 19.611], [1.109, 7.33, 18.784], [10.463, 4.642, 21.864], [10.461, 7.366, 22.059], [10.472, 9.893, 21.86], [8.675, 0.85, 20.18], [1.719, 9.848, 23.816], [0.309, 10.02, 16.398], [3.464, 4.643, 21.866], [3.562, 4.852, 19.638], [10.464, 2.117, 22.058], [6.802, 4.814, 19.681], [1.571, 8.698, 20.312], [3.465, 7.363, 22.062], [8.712, 4.602, 23.82], [8.344, 4.359, 15.673], [6.969, 7.362, 22.053], [1.839, 2.061, 18.235], [10.27, 10.112, 19.75], [8.728, 8.733, 20.232], [1.719, 1.79, 23.868], [3.467, 0.644, 23.443], [5.276, 2.292, 18.168], [8.71, 7.046, 23.879], [3.392, 3.438, 17.982], [4.836, 8.108, 16.323], [8.703, 3.686, 20.181], [3.471, 9.888, 21.861], [6.965, 5.896, 23.449], [8.713, 3.232, 22.347], [5.205, 3.336, 20.003], [6.735, 0.92, 18.504], [1.845, 5.847, 19.929], [10.497, 3.083, 18.333], [6.964, 0.646, 23.447], [8.714, 8.482, 22.344], [5.677, 5.391, 15.708], [1.712, 4.598, 23.82], [8.718, 9.855, 23.812], [5.183, 5.89, 20.035], [8.511, 8.973, 14.594], [1.714, 8.479, 22.344], [5.177, 3.047, 16.233], [3.873, 0.898, 18.606], [3.82, 5.803, 17.646], [5.212, 1.795, 23.874], [5.214, 3.234, 22.347], [5.218, 8.48, 22.345], [1.708, 7.04, 23.874], [6.965, 9.892, 21.863], [10.46, 5.894, 23.45], [7.052, 9.757, 19.651], [1.862, 3.364, 20.177], [1.715, 3.232, 22.344], [3.462, 5.894, 23.452], [7.147, 6.013, 18.144], [8.712, 1.795, 23.874], [6.966, 4.64, 21.865], [8.595, 2.107, 18.653], [3.245, 6.221, 15.145], [9.604, 0.15, 14.91], [10.012, 6.039, 18.738], [6.712, 9.927, 14.559], [3.774, 4.624, 16.125], [2.97, 7.671, 16.326], [6.749, 3.879, 15.083], [7.054, 3.4, 18.183], [3.644, 3.893, 14.011], [6.67, 4.232, 13.105], [1.379, 6.722, 16.929], [9.956, 1.456, 13.12], [9.663, 6.129, 16.379], [4.754, 3.22, 12.294], [5.188, 9.105, 20.161], [2.963, 0.146, 13.891], [6.42, 7.254, 16.91], [2.143, 9.132, 15.516], [2.931, 8.399, 18.23], [9.982, 8.264, 15.705], [4.968, 1.203, 13.35], [7.638, 7.323, 15.54], [1.663, 1.023, 16.626]]}, "structure_after_r2SCAN": {"cell_angstrom": [10.5, 10.5, 29.0], "elements": "Si O O O O Si Si O O O Si O Si O O Si Si O Si Si O O O O O O O Si O O Si O O O O O O O Si O Si Si O O Si O Si O O O O Si O O O O Si O O O Si O O Si O O Si O O Si Si Si O Hf Hf O O O O O O O O Hf O Hf O O O O O Hf O Hf O Hf O O O O O Hf Hf O O Hf Hf O O O O O Hf Hf O O O O Hf Hf O O O O Hf Hf O O O O Hf Hf O O Hf Hf O Hf Hf O O O Hf O O O O Ta Ta Ta O O O O Ca Ca Ca O Ca Ta O O O O O O", "tags": "0000010110110111001010101011001011000011011001010110110111100001101001002212221211111122212121211221211122121112221111221221121112222221122122111111111111111111111111", "positions_angstrom": [[2.89, 8.423, 5.696], [7.888, 6.806, 6.044], [8.286, 2.009, 7.023], [9.665, 8.575, 5.548], [4.387, 8.602, 5.121], [6.291, 0.858, 13.749], [6.776, 9.222, 8.578], [4.203, 3.375, 9.737], [1.634, 6.742, 11.72], [8.072, 8.752, 7.714], [1.852, 3.57, 13.998], [10.424, 5.135, 10.486], [1.938, 3.24, 6.763], [7.263, 10.432, 9.558], [8.815, 8.64, 12.639], [8.999, 5.672, 9.866], [1.843, 8.073, 8.237], [3.144, 2.26, 6.284], [8.214, 7.369, 11.905], [1.388, 6.0, 6.238], [6.032, 1.942, 10.484], [4.971, 0.527, 5.531], [2.42, 9.306, 12.244], [1.742, 9.541, 5.339], [7.811, 4.796, 10.592], [8.966, 5.626, 8.232], [8.576, 6.008, 12.732], [8.022, 4.532, 12.242], [0.643, 9.047, 7.696], [0.4, 2.81, 6.459], [0.499, 1.108, 9.957], [2.182, 4.626, 6.0], [4.068, 7.5, 11.129], [8.978, 3.334, 12.452], [7.006, 9.18, 5.286], [5.868, 2.868, 5.975], [1.496, 6.551, 7.769], [10.315, 5.756, 5.94], [2.518, 8.053, 11.325], [6.121, 8.039, 9.464], [8.16, 8.385, 6.119], [6.538, 0.437, 10.944], [7.29, 0.716, 12.344], [10.125, 0.452, 6.068], [8.85, 5.644, 6.609], [1.97, 1.745, 10.12], [0.329, 9.528, 6.158], [2.034, 8.37, 9.768], [4.987, 1.571, 8.035], [1.476, 2.084, 13.529], [2.275, 4.259, 10.96], [9.874, 1.693, 7.04], [10.224, 0.501, 11.106], [5.39, 9.816, 11.193], [2.157, 7.042, 5.261], [6.582, 7.503, 11.931], [5.496, 8.192, 10.96], [0.943, 4.644, 13.108], [8.788, 7.202, 10.38], [5.635, 9.435, 7.451], [4.702, 1.822, 6.442], [6.578, 3.609, 8.337], [3.113, 8.473, 7.313], [1.106, 5.242, 11.624], [6.948, 2.07, 14.606], [1.97, 3.516, 8.348], [2.577, 3.242, 9.78], [10.328, 1.296, 8.525], [8.047, 4.34, 6.145], [5.526, 2.639, 9.119], [7.188, 3.207, 6.867], [5.518, 9.542, 5.837], [3.207, 2.116, 21.866], [10.206, 0.646, 23.259], [-0.115, 4.512, 19.594], [6.702, 2.116, 21.87], [4.951, 4.604, 23.635], [4.957, 7.045, 23.686], [9.454, 0.647, 17.682], [4.958, 9.853, 23.632], [1.745, 3.902, 15.611], [-0.152, 8.923, 17.989], [6.774, 8.742, 17.754], [3.047, 9.793, 19.485], [1.3, 0.623, 19.435], [0.886, 7.334, 18.604], [10.203, 4.644, 21.678], [10.201, 7.367, 21.873], [10.212, 9.895, 21.674], [8.43, 0.876, 20.007], [1.459, 9.85, 23.63], [0.079, 10.044, 16.265], [3.204, 4.645, 21.68], [3.313, 4.857, 19.491], [10.204, 2.119, 21.872], [6.555, 4.82, 19.507], [1.322, 8.699, 20.123], [3.204, 7.365, 21.876], [8.452, 4.604, 23.634], [8.199, 4.385, 15.596], [6.709, 7.363, 21.867], [1.607, 2.069, 18.082], [10.01, 10.119, 19.579], [8.466, 8.746, 20.043], [1.458, 1.792, 23.682], [3.207, 0.646, 23.257], [5.025, 2.3, 18.01], [8.45, 7.048, 23.693], [3.155, 3.463, 17.824], [4.605, 8.137, 16.151], [8.445, 3.694, 19.984], [3.21, 9.89, 21.675], [6.705, 5.897, 23.262], [8.453, 3.234, 22.161], [4.966, 3.338, 19.827], [6.484, 0.944, 18.345], [1.594, 5.848, 19.75], [10.257, 3.093, 18.15], [6.703, 0.648, 23.261], [8.454, 8.484, 22.158], [5.478, 5.418, 15.592], [1.452, 4.6, 23.634], [8.458, 9.856, 23.626], [4.934, 5.883, 19.874], [8.271, 9.028, 14.488], [1.454, 8.481, 22.158], [4.932, 3.076, 16.085], [3.612, 0.923, 18.446], [3.595, 5.841, 17.495], [4.952, 1.797, 23.688], [4.954, 3.236, 22.16], [4.957, 8.482, 22.159], [1.448, 7.042, 23.688], [6.705, 9.893, 21.677], [10.2, 5.896, 23.264], [6.796, 9.777, 19.477], [1.607, 3.363, 19.991], [1.455, 3.234, 22.158], [3.202, 5.895, 23.266], [6.899, 6.063, 18.001], [8.452, 1.796, 23.688], [6.706, 4.641, 21.679], [8.343, 2.119, 18.472], [3.055, 6.236, 14.98], [9.322, 0.207, 14.844], [9.779, 6.058, 18.554], [6.453, 9.968, 14.509], [3.553, 4.646, 15.999], [2.739, 7.698, 16.14], [6.588, 3.929, 15.041], [6.802, 3.431, 17.964], [3.458, 3.901, 13.877], [6.575, 4.323, 13.064], [1.16, 6.73, 16.743], [9.763, 1.491, 13.092], [9.46, 6.191, 16.211], [4.679, 3.299, 12.23], [4.935, 9.123, 19.966], [2.82, 0.231, 13.853], [6.187, 7.289, 16.751], [1.905, 9.15, 15.332], [2.684, 8.443, 18.029], [9.768, 8.302, 15.523], [4.832, 1.277, 13.219], [7.408, 7.351, 15.379], [1.451, 1.033, 16.457]]}, "run_times": ["melt and quench of 2 cells with the learned potential PET-MAD, 64 runs (166 atoms): 2,098 to 5,606 s each on 4 vCPUs (AMD EPYC, Intel Xeon).", "r²SCAN relaxation, 128 runs (166 atoms): 123 to 838 s each on 16 vCPUs (AMD EPYC, Intel Xeon).", "HSE06 single point, 4 runs (166 atoms): 647 to 908 s each on 16 vCPUs (AMD EPYC, Intel Xeon)."]}